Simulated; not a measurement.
{"film": "amorphous SiO₂ of low density", "guest": "Na", "method": "Plane-wave PAW DFT in our DFT code, at Γ, in fixed periodic cells with one added atom of the guest. Many starts were proposed by a learned potential, and r²SCAN found every structure here, with a cutoff of 330 eV, coarse grids and a held total spin. Energies are single points at those structures, with a free spin and the program's search for lower electronic states, in r²SCAN, r²SCAN+rVV10 and PBEsol at 570 eV, and in HSE06 and DD-PBE0 at 510 eV. (The cutoffs are smooth, and the program's warnings quote their upper ends, 10% higher.) Another method may prefer another site, spin or path than r²SCAN's. DD-PBE0 is PBE0 with 1/ε∞ of exact exchange, here 0.51. A full shell with a wide gap was tested for a magnetic state only in r²SCAN. There is no spin–orbit coupling, and no thermal or zero-point term. A cell's highest filled and lowest empty Kohn–Sham levels are given where they lie at the guest, shifted for its images, which can put them outside the gap.", "cells": "The film is modelled by 5 periodic cells, with no surface, which were chosen from 12 for a low energy and a wide gap. Each was built from chosen groups, with no dangling bond, by Wooten, Winer and Weaire's bond switching on our own rough springs, at a chosen 1.8 g/cm³, so its chemistry is assumed, and a deposited film has more defects. The learned potential PET-MAD-S 1.6 then relaxed each, with or without a brief anneal, and kept whichever of 60 or more local disturbances lowered it, and r²SCAN+rVV10 relaxed it to zero stress. This record uses 2 of them.", "check_against_measurements": "We found no measured energy of solution or charge level to check these against. Ten ions' bonds in silica, two silicate glasses and As₂Se₃ were a mean of 3.7% from those in X-ray absorption, and mostly too long, which missed our mark of 3%. The measured ions have compensating charges nearby, which these lack, and six are in a glass of another composition.", "known_errors": "Cells scatter by a median 0.14 eV, and in 10 trials another seed's first search moved the stablest energy by a mean of 0.15 eV (each about 6% of a typical one), and at worst by 0.65 eV. In cells four times as large, 9 energies at charge +1 moved by a mean of 0.02 eV (about 1%), 16 at +2 by 0.10 eV (2%), and 10 at higher charges by 0.25 eV (5%), and at worst by 0.53 eV. About a tenth of charged sites have a potential that is centred away from the guest, and can be further off. VASP's r²SCAN, at the same structures, differed from 21 energies of solution by a mean of 0.04 eV (1.5%). A search twice as hard found a site over 0.1 eV lower for 16 of 81 charges, and ended that much higher for 3. Real films have rarer and deeper sites, and other defects, than a few small cells do, and their density may differ.", "film_alone": {"atoms_in_a_cell": {"Si": 36, "O": 72}, "density_g_per_cm3": 1.97, "r²SCAN_permittivity_at_Γ_as_a_median_of_three_cells": {"static": 3.31, "optical": 1.98}, "gap_at_Γ_eV": {"r²SCAN": 6.48, "r²SCAN+rVV10": 6.36, "PBEsol": 5.73, "HSE06": 7.53, "DD-PBE0": 10.99}}, "definitions": "An energy of solution is that of moving one atom from its own crystal (bcc Na, relaxed in each semilocal method on a dense mesh), or from the vacuum, to the lowest site found in a cell. Any electrons go to or from the middle of that method's gap. A real contact sets another Fermi level, and each eV higher adds the charge × 1 eV, so a negative energy needn't mean that the metal dissolves. A charge is the whole cell's, and needn't be the guest's oxidation state. Its images are corrected by Kumagai and Oba's scheme. Charges from 0 to +1 were tried. A learned potential relaxed over 100 starts in a cell, in its voids and its bonds, and at each charge r²SCAN relaxed the lowest few and some others. The guest replaces no atom, so a slow reaction with the film could end lower. A charge has values only if r²SCAN leaves no loose electron, hole or spin in the film in at least half of the cells, though the film's own bonds may take up or give a pair of electrons. A level under 0 or over the gap lies in a band. Two of the film's atoms count as bonded up to 0.33 Å over their covalent radii's sum, unless both are Si, Ge, B or P and they share two or more N, O or C neighbours. A bond is listed as broken or made only if their distance also changes by over 0.5 Å, and a metal's contacts with metals, Si or Ge aren't listed.", "stablest_charge_at_mid-gap": {"r²SCAN": "+1", "r²SCAN+rVV10": "+1", "PBEsol": "+1", "HSE06": "+1", "DD-PBE0": "+1"}, "its_mean_energy_of_solution_eV": {"from_its_crystal": {"r²SCAN": -1.67, "r²SCAN+rVV10": -1.78, "PBEsol": -1.53}, "from_the_free_atom": {"r²SCAN": -2.75, "r²SCAN+rVV10": -2.91, "PBEsol": -2.68, "HSE06": -2.9, "DD-PBE0": -3.39}}, "references'_moments_μB": {"the_free_atom": 1.0}, "mean_charge_levels_over_the_valence_edge_eV": {"r²SCAN": {"+1/0": 5.63}, "r²SCAN+rVV10": {"+1/0": 5.55}, "PBEsol": {"+1/0": 5.14}, "HSE06": {"+1/0": 6.62}, "DD-PBE0": {"+1/0": 9.01}}, "methods_agree_on": {"the_stablest_charge": true, "the_sign_from_its_crystal": true, "the_sign_from_the_free_atom": true}, "by_charge": {"0": {"mean_from_its_crystal_eV": {"r²SCAN": 0.73, "r²SCAN+rVV10": 0.59, "PBEsol": 0.75}, "mean_from_the_free_atom_eV": {"r²SCAN": -0.35, "r²SCAN+rVV10": -0.54, "PBEsol": -0.41, "HSE06": -0.05, "DD-PBE0": 0.13}, "r²SCAN_lowest_sites": {"cell 1": {"from_its_crystal_eV": 0.82, "film's_bonds_changed": "none", "neighbours_Å": "O 2.63, O 2.67, O 2.71", "guest's_Bader_charge_e": 0.53, "cell's_moment_μB": 1.0, "guest's_Hirshfeld_moment_μB": 0.38, "atoms_within_3.6_Å_of_the_guest_xyz": "O 1.21 0.79 -2.20; O 1.04 -1.66 -1.81; O 1.47 -2.17 0.66; O -2.15 -1.62 1.50; Si 1.82 -2.68 -0.84; Si 1.66 -0.61 -2.87; O -2.25 -2.60 -0.85"}, "cell 2": {"from_its_crystal_eV": 0.64, "film's_bonds_changed": "none", "neighbours_Å": "O 2.27, O 2.35, O 2.46, O 2.63, O 2.69, O 2.82", "guest's_Bader_charge_e": 0.91, "cell's_moment_μB": 1.0, "guest's_Hirshfeld_moment_μB": 0.02, "atoms_within_3.6_Å_of_the_guest_xyz": "O -1.68 -1.48 0.37; O -0.06 2.34 -0.25; O 2.39 -0.58 0.19; O 0.13 1.01 -2.42; O -1.60 -0.84 -2.00; O -0.40 -0.93 2.64; Si -1.54 -1.88 1.91; Si 0.14 2.53 -1.87; Si -1.65 -2.37 -1.28; Si -0.74 -0.16 -3.17; O 1.48 -2.93 0.99; O 1.26 2.61 1.90; Si 2.73 -1.93 1.09; Si 0.33 3.43 0.90"}}}, "+1": {"mean_from_its_crystal_eV": {"r²SCAN": -1.67, "r²SCAN+rVV10": -1.78, "PBEsol": -1.53}, "mean_from_the_free_atom_eV": {"r²SCAN": -2.75, "r²SCAN+rVV10": -2.91, "PBEsol": -2.68, "HSE06": -2.9, "DD-PBE0": -3.39}, "r²SCAN_lowest_sites": {"cell 1": {"from_its_crystal_eV": -1.63, "charge_correction_in_that_eV": 0.48, "film's_bonds_changed": "none", "neighbours_Å": "O 2.42, O 2.52, O 2.63, O 2.73, O 2.73", "guest's_Bader_charge_e": 0.94, "cell's_moment_μB": 0, "atoms_within_3.6_Å_of_the_guest_xyz": "O 1.38 -1.14 -1.64; O 1.79 -1.57 0.84; O -1.77 -0.96 1.70; O -1.88 -1.88 -0.63; O 1.37 1.30 -1.97; Si 2.20 -2.11 -0.64; Si -1.88 -2.39 0.91; Si 1.97 -0.03 -2.66"}, "cell 2": {"from_its_crystal_eV": -1.71, "charge_correction_in_that_eV": 0.45, "film's_bonds_changed": "none", "neighbours_Å": "O 2.34, O 2.37, O 2.52, O 2.56, O 2.70", "guest's_Bader_charge_e": 0.92, "cell's_moment_μB": 0, "atoms_within_3.6_Å_of_the_guest_xyz": "O -0.26 2.28 -0.46; O 2.25 -0.74 -0.07; O -0.57 -1.14 2.17; O -1.59 -1.99 -0.19; O -0.28 0.89 -2.54; Si -1.65 -2.17 1.45; Si -0.11 2.43 -2.09; O 1.34 2.52 1.47; O -2.12 -0.95 -2.49; O 1.34 -3.07 0.77; Si 0.30 3.38 0.62; Si 2.62 -2.10 0.79; Si 3.44 0.38 -0.35; Si -2.04 -2.38 -1.75"}}}}, "doubts": ["Some of these results are doubtful; see the notes after them."], "notes_on_the_results": {"doubts": ["At charge 0 in cell 2, in r²SCAN, r²SCAN+rVV10, PBEsol, HSE06 and DD-PBE0, an electron lies in the film, away from the guest."]}, "run_times": ["the guest's starting places, by geometry alone, 2 runs: 9 s each on 4 vCPUs (AMD EPYC).", "relaxations with a learned potential, and not DFT, 8 runs (109 atoms): 6 to 38 s each on one shared H100.", "relaxations at each charge, in r²SCAN at the searches' cutoff, in our DFT code, 2 runs (109 atoms): 445 to 545 s each on 8 vCPUs (AMD EPYC).", "single points in r²SCAN, then r²SCAN+rVV10, then PBEsol, with the search for lower states, in our DFT code, 6 runs (108 to 109 atoms): 59 to 245 s each on 8 vCPUs (AMD EPYC, AMD EPYC 9755, Intel Xeon).", "single points in HSE06, then DD-PBE0, with the search for lower states, in our DFT code, 3 runs (108 to 109 atoms): 13 to 21 s each on one H200.", "single points in HSE06, then DD-PBE0, with the search for lower states, in our DFT code (109 atoms): 15 s on one H100.", "relaxations of the film with the guest taken out, in r²SCAN at the searches' cutoff, in our DFT code, 2 runs (108 atoms): 58 to 176 s each on 4 vCPUs (AMD EPYC, Intel Xeon).", "single points in HSE06, then DD-PBE0, with the search for lower states, in our DFT code, 2 runs (109 atoms): 143 to 2,569 s each on 16 vCPUs (AMD EPYC, Intel Xeon).", "the free atom in r²SCAN, in our DFT code (1 atoms): 24 s on 8 vCPUs (AMD EPYC).", "the free atom in r²SCAN+rVV10, in our DFT code (1 atoms): 30 s on 8 vCPUs (AMD EPYC).", "the free atom in PBEsol, in our DFT code (1 atoms): 10 s on 8 vCPUs (AMD EPYC).", "the free atom in HSE06, in our DFT code (1 atoms): 23 s on 8 vCPUs (AMD EPYC).", "the free atom in DD-PBE0, in our DFT code (1 atoms): 51 s on 8 vCPUs (AMD EPYC).", "the guest's own crystal, relaxed in r²SCAN, in our DFT code (1 atoms): 10 s on 8 vCPUs (AMD EPYC).", "the guest's own crystal, relaxed in r²SCAN+rVV10, in our DFT code (1 atoms): 10 s on 8 vCPUs (AMD EPYC).", "the guest's own crystal, relaxed in PBEsol, in our DFT code (1 atoms): 8 s on 8 vCPUs (AMD EPYC)."]}